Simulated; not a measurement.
{"formula": "Ca2BrClF2", "space_group": "P4mm", "property": "relaxed structure and formation energy", "method": {"name": "r²SCAN+rVV10", "program": "dft", "known_error": "On layered crystals in our tests, it missed measured formation enthalpies by 0.08 eV per atom and volumes by 1.9% on average; but in 131 F-rich crystals, r²SCAN+rVV10, mostly without a U, made every volume smaller than the measured one, by 6% on average. Its competing phases and elements may have used any of our builds. Put on one zero, their energies agreed within 0.13 meV per atom in nine of ten, but about one magnetic run in fifty ended in another state."}, "notes": ["A learned potential took the relaxation's first steps, and DFT finished it. No distortion of lower symmetry was looked for, except any that an order of spins or orbitals brings, so the crystal may be unstable against one.", "The hull is built from a list of measured and predicted phases of these elements, in the same method. Most of those were relaxed by a learned potential and then loosely by DFT, which in a few left the potential's cell as it was.", "A label such as Ca1 counts that element's sites, in the structure's order.", "The formation energy is relative to fcc Ca, solid Br₂, Cl₂ molecules and F₂ molecules.", "Our list of phases has no other structure of this formula, so none was compared.", "The gap of a halide in r²SCAN+rVV10 is typically 25 to 35% too narrow, by our tests."], "structure": {"cell": {"a": 3.849, "c": 7.374}, "sites": [["Ca", "1a", 0, 0, 0], ["Ca", "1b", 0.5, 0.5, 0.3581], ["Br", "1a", 0, 0, 0.5437], ["Cl", "1b", 0.5, 0.5, 0.8558], ["F", "2c", 0.5, 0, 0.1845]], "relaxed_in": "r²SCAN+rVV10", "before_relaxation": {"source": "a calculated one, made by putting other elements into a structure from the Materials Project or the Crystallography Open Database and relaxing it with the learned potential PET-OMat", "space_group": "P4mm", "cell": {"a": 3.846, "c": 8.383}, "sites": [["Ca", "1a", 0, 0, 0], ["Ca", "1b", 0.5, 0.5, 0.3241], ["Br", "1a", 0, 0, 0.4973], ["Cl", "1b", 0.5, 0.5, 0.8584], ["F", "2c", 0.5, 0, 0.1645]]}}, "values": {"formation_energy_eV_per_atom": -3.459, "energy_above_hull_meV_per_atom": 6, "cohesive_energy_eV_per_atom": 4.96, "band_gap_eV": 5.89, "gap_is_direct": true, "least_direct_gap_eV": 5.89, "density_g_per_cm3": 3.55, "volume_Å3_per_atom": 18.21, "magnetic_order": "none", "dimensions_of_bonding": 3, "is_polar": true, "nearest_neighbours_Å": {"Ca–F": 2.31, "Ca–Cl": 2.92, "Ca–Br": 3.05}, "neighbours": {"Ca1": "4 F at 2.36 Å, 4 Cl at 2.92 Å and 1 Br at 3.36 Å [1 more Br at 4.01 Å]", "Ca2": "4 F at 2.31 Å, 4 Br at 3.05 Å and 2 Cl at 3.67 and 3.70 Å", "Br": "5 Ca (4 at 3.05 and 1 at 3.36 Å)", "Cl": "6 Ca (4 at 2.92, 1 at 3.67 and 1 at 3.70 Å)", "F": "4 Ca (2 at 2.31 and 2 at 2.36 Å)"}, "shortest_distances_of_other_pairs_Å": {"Ca–Ca": 3.79}, "lowest_mixture_of_other_formulas": [{"formula": "CaBrF", "space_group": "P4/nmm", "share_of_atoms": 0.5, "formation_energy_eV_per_atom": -3.335, "structure_is_by_analogy": true}, {"formula": "CaClF", "space_group": "P4/nmm", "share_of_atoms": 0.5, "formation_energy_eV_per_atom": -3.595, "structure_is_from": "the Materials Project"}], "energy_above_that_mixture_meV_per_atom": 6}, "notes_on_the_results": {"notes": ["Through its 1 Br, 4 Cl and 4 F, Ca1 shares faces with 8 Ca, edges with 4 Ca, and corners with 4 Ca. Through its 4 Br, 2 Cl and 4 F, Ca2 shares faces with 8 Ca, edges with 4 Ca, and corners with 6 Ca.", "The crystal's strongest bonds, judged by their lengths, formed layers before its relaxation, and now form a three-dimensional network. A bond that joins them, Ca–Br, has shortened from 4.21 to 3.36 Å.", "The relaxed crystal is itself among the listed phases, one from our own calculations.", "No moments survive from a start with parallel spins.", "The band gap is direct, at Γ."]}, "run_times": {"relaxation_and_ground_state": ["r²SCAN+rVV10 single point, 2 runs (6 atoms): 10 s (72 k-points, spin-polarised) and 16 s (384 k-points) on 4 vCPUs (Intel Xeon).", "r²SCAN+rVV10 relaxation (6 atoms, 72 k-points, 7 steps): 15 s on 4 vCPUs (Intel Xeon).", "r²SCAN+rVV10 single point with band energies, 2 runs (6 atoms, 72 k-points): 7 s (bands at 7 k-points) and 13 s (bands at 78 k-points) on 4 vCPUs (Intel Xeon).", "Together these used 4.1 vCPU-minutes."]}}